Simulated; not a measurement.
{"formula": "C9H12ClN3O3Zn", "space_group": "P-1", "property": "effective masses", "method": {"name": "r²SCAN+rVV10 without spin–orbit coupling or phonons, as the bare bands' conductivity masses, averaged over each edge's carriers at 300 K", "program": "The DFT code and BoltzTraP2 26.3.1"}, "notes": ["A carrier's mass is the harmonic mean over directions.", "The distance to the next band is the least at one k-point, among the states within 0.1 eV of the edge.", "The remaining notes are on the crystal's structure and ground state.", "In a crystal of molecules, the gap in r²SCAN+rVV10 was typically 35 to 45% narrower than by G₀W₀ in our tests."], "structure": {"cell": {"a": 6.765, "b": 8.067, "c": 11.442, "alpha": 72.9, "beta": 79.5, "gamma": 77.1}, "sites": [["N", "2i", 0.0118, 0.1527, 0.3028], ["N", "2i", 0.0643, 0.0806, 0.1177], ["N", "2i", 0.0947, 0.164, 0.3994], ["H", "2i", 0.0889, 0.8983, 0.8861], ["H", "2i", 0.139, 0.7919, 0.7077], ["H", "2i", 0.1623, 0.0254, 0.0544], ["H", "2i", 0.1857, 0.715, 0.5336], ["H", "2i", 0.1768, 0.5118, 0.2001], ["H", "2i", 0.1789, 0.3937, 0.8555], ["H", "2i", 0.2604, 0.5899, 0.3748], ["H", "2i", 0.4077, 0.7337, 0.1179], ["H", "2i", 0.3723, 0.6333, 1.006], ["H", "2i", 0.4413, 0.218, 0.7382], ["H", "2i", 0.4416, 0.9521, 0.8854], ["H", "2i", 0.4005, 0.2833, 1.0094], ["Zn", "2i", 0.4071, 0.1015, 0.3773], ["C", "2i", 0.0247, 0.7631, 0.5205], ["C", "2i", 0.0398, 0.2655, 0.5835], ["C", "2i", 0.0607, 0.5906, 0.2498], ["C", "2i", 0.1075, 0.6353, 0.3478], ["C", "2i", 0.1379, 0.3559, 0.781], ["C", "2i", 0.1413, 0.0861, 0.2152], ["C", "2i", 0.2412, 0.2063, 0.6179], ["C", "2i", 0.2861, 0.257, 0.7158], ["C", "2i", 0.4351, 0.7382, 0.0202], ["O", "2i", 0.3285, 0.0346, 0.2279], ["O", "2i", 0.3388, 0.9063, 0.9512], ["O", "2i", 0.3836, 0.1065, 0.5591], ["Cl", "2i", 0.4425, 0.6672, 0.7319]], "relaxed_in": "r²SCAN+rVV10", "starting_structure": "a measured one from the Crystallography Open Database"}, "values": {"electron_mass_mₑ": 3.8, "electron_masses_by_direction_mₑ": {"at 16° from c": 1.9, "at 25° from the normal to the ac plane": 4.2, "at 8° from the normal to the bc plane": 26}, "electron_density_of_states_mass_mₑ": 4.2, "effective_density_of_conduction_states_at_300_K_per_cm3": 2.1e+20, "conduction_bottom_at": "Γ", "distance_to_the_next_conduction_band_eV": 0.22, "hole_mass_mₑ": 6.6, "hole_masses_by_direction_mₑ": {"at 10° from b": 2.9, "at 8° from the normal to the ab plane": 11, "at 8° from the normal to the bc plane": 43}, "hole_density_of_states_mass_mₑ": 6.4, "effective_density_of_valence_states_at_300_K_per_cm3": 4.1e+20, "valence_top_at": "Γ", "distance_to_the_next_valence_band_eV": 0.16}, "ground_state": {"method": "r²SCAN+rVV10", "program": "dft", "energy_above_hull_meV_per_atom": 196, "magnetic_order": "none"}, "notes_on_the_results": {"notes": ["The remaining notes are on the crystal's structure and ground state.", "Its volume ends 9% smaller than in the measured structure from which it began. The calculation leaves out thermal and zero-point expansion."], "on_the_method": {"known_error": "We have no test on crystals of molecules or on bands as narrow as its electrons' and holes', whose masses depend strongly on the functional, and whose real carriers often hop as small polarons."}}, "run_times": {"this_property": ["r²SCAN+rVV10 single point with band energies, 5 runs (58 atoms, 18 k-points): from 16 s (bands at 46 k-points) to 38 s (bands at 320 k-points) on 16 vCPUs (AMD EPYC), summing to 2.4 min.", "BoltzTraP2, band interpolation and Boltzmann transport (58 atoms, 4 bands, 406 irreducible k-points): 3 s on 4 vCPUs (AMD EPYC).", "Together these used 39 vCPU-minutes."]}}